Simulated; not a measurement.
{"material": "amorphous HfO₂", "defect": "Ce in place of Hf", "method": "These results are calculated by density functional theory, in the hybrid HSE06 unless a key names another functional. The film is modelled by 6 periodic cells, with no surface, which were chosen from 12 for a low energy and a wide gap. First the learned potential PET-MAD-S 1.6 quenched them from the melt at about 70 K/ps, with springs to keep hot anions from pairing. r²SCAN then aged each by keeping whichever of over 100 local disturbances lowered it, and r²SCAN+rVV10 relaxed it to zero stress. Plain r²SCAN then relaxed its atoms once more. Each site is a random Hf atom of a cell. The film only relaxes about the defect, and isn't melted or annealed with it, so an impurity that was there during growth may be bonded otherwise. Our plane-wave PAW DFT code relaxed each charge at fixed volume and spin, first in r²SCAN (500 eV) from distorted starts and from the neighbouring charges' structures, and then in HSE06 (450 eV) from the best of those, at Γ. Spin–orbit coupling and zero-point motion are left out. Charged cells have Kumagai and Oba's correction, and vertical levels that of Gake et al., both in our own code, with the film's dielectric constants from perturbation theory in r²SCAN, at Γ in one to three of its cells.", "known_error": "In our tests, mostly on vacancies, H and main-group guests in oxides and nitrides, a site's thermodynamic level in HSE06 moved by 0.05 eV in VASP at the same structures (root mean square), by 0.2 in a cell four times as large, and by 0.2 with 60% more starts, which moved a mean of six sites by 0.1. Most hardly moved, and a few by 1 eV or more. Those starts moved HSE06's vertical levels by 0.4 eV, and formation energies in both HSE06 and r²SCAN by 0.2, apart from two sites in Si₃N₄. Where we compared them, HSE06's gaps of such cells lay from about 1.5 eV under measured ones (SiO₂ and AlN) to about 1 over (Nb₂O₅), so whether a level near an edge is in a real film's gap isn't settled.", "check_against_measurements": "In HSE06, eleven vertical levels in amorphous oxides were 0.9 eV from measured absorption, photoemission and detrapping energies (root mean square), which misses our bar of 0.6, though an absorption also has the attraction that these leave out. The error in a change was 1.2 eV, against 2.1 for predicting none. HSE06's thermodynamic levels in two silicate glasses failed against redox potentials in melts: under 80% of pairs were in order, and changes were worse than predicting none. A melt compensates each charge and these cells don't, and the errors follow the defect's charge, by about 1 eV for each unit.", "definitions": "A level is the Fermi level at which two relaxed charges are equal in energy, whatever barrier lies between them. A vertical level keeps the atoms of its first charge, and has no attraction between electron and hole. Each method's edges are its own highest filled and lowest empty levels of the same cell with nothing added. They can be tail states, and they and the film's own traps can lie on the miscoordinated atoms that a fast quench leaves. U is the level at which a charge gains an electron less that at which it loses one. It is given only at sites where every carrier is on or beside the defect, and the spin on the Ce changes in both steps with no bond between anions made or broken, so its mean needn't be the difference of the mean levels. A carrier counts as spread if under about half of it lies in a sphere of 15 atoms' volume. So small a cell can't hold a shallow, hydrogen-like state. A state with no unpaired electron is spin-restricted. Each method has its own state of each charge, which is the lowest that it found, except that one with a spread carrier has to be 0.7 eV lower to count, and one with a carrier trapped elsewhere 0.5 eV. Charges that weren't tried can be lower, as the film itself can trap further carriers. A bond is any contact within 0.45 Å of the covalent radii's sum that no third atom bridges at over 80°. Formation energies have the Fermi level at the method's own valence edge, and exchange atoms with fcc Ce and hcp Hf. They leave out what the glass itself gained, where undoing the defect shows a gain. If the Ce held all the change, its formal valence would be the charge plus 4. An atom's spin or share is that in its Voronoi cell.", "charges_tried": ["+1", "0", "−1"], "site": "1 of 6", "place_angstrom": [0.51, 0.97, 2.54], "bonds_of_the_Hf_that_was_there_in_r2scan": "O at 2.00, O at 2.03, O at 2.08, O at 2.10, O at 2.11, O at 2.30 Å", "the_host_cells_atoms_by_number_of_bonds_in_r2scan": {"Hf": {"6": 14, "7": 14, "8": 8}, "O": {"2": 1, "3": 41, "4": 29, "5": 1}}, "structure_before_relaxing_made_from_the_r2scan_host": {"lattice_angstrom": [[10.566, 0.143, -0.157], [0.142, 10.863, -0.103], [-0.16, -0.101, 11.085]], "positions_angstrom": {"Hf1": [2.83, 9.88, 4.2], "Hf2": [1.1, 7.46, 5.82], "Hf3": [1.39, 3.92, 6.67], "Hf4": [3.85, 0.9, 6.82], "Hf5": [7.63, 8.93, 0.02], "Hf6": [5.43, 5.91, 0.82], "Hf7": [6.88, 2.79, 9.57], "Hf8": [0.2, 3.37, 9.79], "Hf9": [7.76, 5.95, 9.0], "Hf10": [4.7, 8.28, 9.58], "Hf11": [6.27, 1.46, 5.02], "Hf12": [2.4, 4.17, 1.29], "Hf13": [4.3, 10.54, 1.34], "Hf14": [9.91, 8.02, 3.05], "Hf15": [9.15, 10.54, 5.29], "Hf16": [3.37, 2.3, 9.87], "Hf17": [4.66, 7.24, 6.59], "Hf18": [7.89, 0.35, 2.36], "Hf19": [9.37, 0.56, 10.02], "Hf20": [6.86, 10.21, 8.13], "Hf21": [10.09, 8.23, 8.78], "Hf22": [8.76, 3.55, 6.16], "Hf23": [6.33, 8.5, 3.11], "Hf24": [0.06, 4.59, 3.46], "Hf25": [2.98, 2.38, 4.25], "Hf26": [1.3, 10.69, 7.79], "Hf27": [5.25, 2.62, 1.64], "Hf28": [8.43, 3.65, 1.19], "Hf29": [0.07, 6.25, 0.44], "Hf30": [7.87, 7.48, 5.91], "Hf31": [2.57, 5.91, 9.0], "Hf32": [5.49, 4.24, 6.86], "Hf33": [1.37, 9.25, 11.39], "Hf34": [6.95, 5.21, 3.91], "Hf35": [3.57, 5.76, 3.68], "O36": [3.37, 9.23, 10.92], "O37": [9.57, 8.49, 5.09], "O38": [4.22, 0.54, 4.81], "O39": [8.63, 4.25, 3.15], "O40": [2.27, 2.12, 6.36], "O41": [9.65, 5.28, 9.69], "O42": [1.65, 5.54, 2.61], "O43": [7.63, 1.1, 8.89], "O44": [7.4, 4.0, 7.93], "O45": [3.64, 5.94, 1.58], "O46": [0.39, 12.24, 8.94], "O47": [6.81, 3.52, 5.24], "O48": [5.11, 5.43, 5.17], "O49": [10.19, 3.73, 7.6], "O50": [8.99, 2.66, 10.37], "O51": [10.46, 3.65, 5.08], "O52": [4.62, 2.68, 5.79], "O53": [3.1, 7.26, 5.18], "O54": [4.35, 1.15, 11.2], "O55": [5.33, 8.9, 7.7], "O56": [0.48, 11.11, 0.58], "O57": [2.15, -0.59, 2.12], "O58": [1.9, 2.61, -0.04], "O59": [2.14, 3.74, 8.69], "O60": [1.23, 8.68, 4.12], "O61": [7.28, 10.46, 4.15], "O62": [7.04, 4.73, 10.56], "O63": [3.84, 1.41, 2.5], "O64": [6.16, 7.8, 1.01], "O65": [2.97, 0.69, 8.67], "O66": [1.38, 2.88, 2.81], "O67": [6.01, 9.84, 10.01], "O68": [10.43, 4.32, 0.96], "O69": [8.49, 10.78, 0.35], "O70": [8.93, 7.05, 7.67], "O71": [0.64, 8.7, 7.35], "O72": [0.51, 8.13, 1.46], "O73": [8.61, 9.6, 9.19], "O74": [5.5, 6.5, 3.01], "O75": [8.98, 7.48, 10.52], "O76": [10.68, 6.4, 4.44], "O77": [6.57, 1.85, 3.04], "O78": [4.28, 3.85, 0.23], "O79": [2.4, 4.37, 4.91], "O80": [1.57, 5.08, 10.73], "O81": [3.95, 5.31, 7.51], "O82": [3.97, 3.81, 2.96], "O83": [7.83, 7.12, 3.82], "O84": [8.25, 5.44, 5.61], "O85": [5.99, 8.08, 5.23], "O86": [9.84, 10.76, 3.3], "O87": [0.06, 11.17, 6.43], "O88": [6.11, -0.6, 1.78], "O89": [9.62, 6.34, 2.04], "O90": [6.39, 6.3, 7.3], "O91": [4.21, 6.37, 10.19], "O92": [3.28, 7.69, 8.19], "O93": [6.61, 7.43, 9.67], "O94": [6.91, 2.36, 0.45], "O95": [5.85, 0.65, 6.95], "O96": [9.22, 1.97, 2.02], "O97": [1.09, 7.4, 10.07], "O98": [8.2, 1.56, 5.74], "O99": [6.47, 4.42, 1.95], "O100": [8.0, 9.49, 6.66], "O101": [0.52, 9.84, 9.56], "O102": [8.29, 8.94, 2.13], "O103": [1.32, 5.94, 7.26], "O104": [1.69, 0.76, 4.18], "O105": [2.78, 10.13, 6.31], "O106": [4.37, 9.18, 3.05], "O107": [5.03, 2.86, 8.65], "Ce108": [0.51, 0.97, 2.54]}}, "gap_in_hse06_ev": 5.63, "gap_in_r2scan_ev": 4.49, "levels": [{"charges": "+1/0", "above_valence_edge_in_hse06_ev": 1.06, "below_conduction_edge_in_hse06_ev": 4.58, "above_valence_edge_in_r2scan_ev": 0.41, "notes_on_hse06": ["Here a carrier lies mainly on the film's atoms beyond the defect's first neighbours at charge +1, in a trap that the film has anyway or that the defect made."]}, {"charges": "0/−1", "above_valence_edge_in_hse06_ev": 3.23, "below_conduction_edge_in_hse06_ev": 2.41, "above_valence_edge_in_r2scan_ev": 2.83}], "vertical_levels": [{"from_charge": "0", "to_charge": "−1", "above_valence_edge_in_hse06_ev": 4.34, "below_conduction_edge_in_hse06_ev": 1.29}, {"from_charge": "−1", "to_charge": "0", "above_valence_edge_in_hse06_ev": 2.14, "below_conduction_edge_in_hse06_ev": 3.49}], "states_in_hse06": [{"charge": "+1", "unpaired_electrons": 1, "carriers": "some trapped elsewhere in the film", "lowest_of_the_charges_tried_at_fermi_levels": "below 1.06 eV", "formation_energy_in_r2scan_ev": 0.42, "correction_included_in_hse06_ev": 0.06, "bonds_of_the_added_Ce": "O at 2.08, O at 2.09, O at 2.20, O at 2.23, O at 2.30, O at 2.42 Å", "atoms_with_most_spin": [{"atom": "O74", "spin": 0.52, "from_the_added_atom_angstrom": 7.2, "bonds": "Hf at 2.07, Hf at 2.20, Hf at 2.21 Å"}, {"atom": "O45", "spin": 0.42, "from_the_added_atom_angstrom": 6.1, "bonds": "Hf at 2.05, Hf at 2.11, Hf at 2.47 Å"}], "other_minima": [{"uncorrected_energy_over_this_in_hse06_ev": 0.55, "unpaired_electrons": 1}], "unpaired_electrons_tried_in_either_method": [1], "starts": {"HSE06": 3, "r²SCAN": 9}, "largest_force_ev_per_angstrom": 0.042, "relaxed_positions_of_atoms_that_moved_over_0.15_angstrom": {"Hf6": [5.61, 5.92, 0.5], "O45": [3.97, 6.09, 1.72], "O64": [6.3, 7.66, 1.2], "O66": [1.48, 3.05, 2.86], "O74": [5.37, 6.57, 3.22], "O91": [4.04, 6.41, 10.24], "O93": [6.42, 7.18, 9.89]}}, {"charge": "0", "unpaired_electrons": 0, "lowest_of_the_charges_tried_at_fermi_levels": "above 1.06 eV and below 3.23 eV", "formation_energy_in_r2scan_ev": 0.83, "bonds_of_the_added_Ce": "O at 2.08, O at 2.10, O at 2.21, O at 2.22, O at 2.33, O at 2.41 Å", "unpaired_electrons_tried_in_either_method": [0], "starts": {"HSE06": 1, "r²SCAN": 7}, "largest_force_ev_per_angstrom": 0.03, "relaxed_positions_of_atoms_that_moved_over_0.15_angstrom": {"O66": [1.46, 3.04, 2.89]}}, {"charge": "−1", "unpaired_electrons": 1, "carriers": "on or beside the defect", "lowest_of_the_charges_tried_at_fermi_levels": "above 3.23 eV", "formation_energy_in_r2scan_ev": 3.66, "correction_included_in_hse06_ev": 0.11, "bonds_of_the_added_Ce": "O at 2.17, O at 2.22, O at 2.29, O at 2.29, O at 2.45, O at 2.51 Å", "atoms_with_most_spin": [{"atom": "Ce108", "spin": 0.98}], "unpaired_electrons_tried_in_either_method": [1], "starts": {"HSE06": 1, "r²SCAN": 7}, "largest_force_ev_per_angstrom": 0.023, "relaxed_positions_of_atoms_that_moved_over_0.15_angstrom": {"O56": [0.45, 10.95, 0.43], "O57": [2.21, -0.73, 2.08], "O66": [1.52, 3.13, 2.92], "O86": [9.71, 10.6, 3.32], "O96": [8.95, 1.97, 2.01], "Ce108": [0.55, 1.11, 2.44]}}]}